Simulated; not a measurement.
{"formula": "Ag5In2Sn", "space_group": "I4/mmm", "property": "optical response and colour of a metal", "method": {"name": "r²SCAN", "program": "dft", "known_error": "In our tests on 21 metals, its reflectance near 633 nm missed the measured one by 4 percentage points in the median, but by 19 to 28 in copper, TiN and AuAl₂, and in an earlier test by 38 in VN."}, "notes": ["The spectrum is that of independent particles, without local fields or spin–orbit coupling. The free electrons' damping isn't calculated, but taken as 0.1 eV. The transitions between bands are smeared by 0.1 eV, and their lifetimes, which would smooth peaks and dips, are left out.", "A reflectance is a flat surface's at normal incidence, and the colour is that of its mirror reflection in daylight. They and ε are means over polarisations. The film is free-standing and has that mean ε, and the sunlight is AM1.5G. The sphere is far smaller than the wavelength, and a value for a range is a mean over photon energy.", "r²SCAN puts the filled d bands of Ag too high, so any transitions from them begin too low, in a true metal by some tenths of an eV.", "The lowest plasmon is taken as the first energy at which ε₁ rises through zero with an ε₂ under 2, or under 5 if that zero is sharp. The strongest peak of energy loss can lie far higher. Over 8 eV ε₁ often grazes zero, so the plasmon can be many eV wide, and another zero could have counted. Its energy hasn't been tested against measurement.", "The remaining notes are on the crystal's structure and ground state.", "r²SCAN puts grey tin, the reference for Sn, about 0.1 eV per atom too far below white tin, the metal (against the real difference in Mehl et al., arXiv:2010.07168). So a metal's formation energy can be about 0.1 eV too high for each Sn atom, as our fit to measured intermetallics also finds, with a wide scatter. That changes its energy above the hull only where elemental Sn is a competing phase."], "structure": {"cell": {"a": 7.221, "c": 6.074}, "sites": [["Ag", "2a", 0, 0, 0], ["Ag", "8f", 0.25, 0.25, 0.25], ["In", "4c", 0, 0.5, 0], ["Sn", "2b", 0, 0, 0.5]], "relaxed_in": "r²SCAN", "starting_structure": "a calculated one from the Alexandria database"}, "values": {"unscreened_plasma_energy_of_free_electrons_eV": 7.05, "least_unscreened_plasma_energy_over_polarisations_eV": 6.51, "polarisation_of_plasmon_and_onset": "across c", "lowest_plasmon_eV": 9.74, "interband_onset_eV": null, "reflectance_percent": {"450 nm": 75, "550 nm": 78, "633 nm": 77, "650 nm": 77}, "permittivity_at_633_nm": {"ε1": -21, "ε2": 19}, "interband_ε2": {"0.5 eV": 110, "0.75 eV": 47, "1 eV": 42, "1.25 eV": 33, "1.5 eV": 27, "2 eV": 18, "3 eV": 6.9, "5 eV": 2.8}, "plasmonic_quality_−ε1/ε2_at_633_nm": 1.1, "colour_CIELAB": {"L*": 91, "a*": -2, "b*": 2, "C*": 2}, "sunlight_absorbed_by_an_opaque_piece_percent": 20, "daylight_through_a_10_nm_film_percent": 21, "width_of_hyperbolic_range_eV": 0.0, "absorption_of_a_small_sphere_in_water_um2_per_um3": {"400 to 700 nm": 12, "700 to 1350 nm": 2.5}, "mean_interband_ε2_from_800_to_2500_nm": 45}, "ground_state": {"method": "r²SCAN", "program": "dft", "energy_above_hull_meV_per_atom": 96, "magnetic_order": "none"}, "notes_on_the_results": {"notes": ["The free electrons' plasma energy is 7.05 eV (7.3 across c and 6.5 along c). The plasmon is given for light polarised across c, where the crystal conducts best. With the transitions between bands, the lowest plasmon lies at 9.74 eV, where that polarisation's ε₁ rises through zero and ε₂, with the free electrons' part, is 1.3.", "For light polarised across c, the ε₂ of the transitions between bands is already over 1 at 0.3 eV, the lowest energy that is looked at, so no onset is given. A clear window, in which it stays under 1 just above the plasmon, is looked for only where the plasmon lies under 5 eV.", "At 633 nm, depending on the polarisation, it reflects 80% across c and 71% along c, a contrast of 9 points.", "Between 0.5 and 5 eV, a small sphere of it in water absorbs with its most prominent peak at 4.84 eV, where its cross-section for each volume is 178 μm² per μm³ and ε is −3.1 + 2.6i. The sphere's plasmon needs ε₁ near −3.5 and a small ε₂."]}, "run_times": {"this_property": ["r²SCAN single point with independent-particle optics (8 atoms, 360 k-points, 115 bands, k·p interpolation between the k-points): 73 s on 4 vCPUs (AMD EPYC)."]}}